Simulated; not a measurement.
{"formula": "YAl7N8", "space_group": "Cm", "property": "point defect", "of": {"defect": "Zr on Y's site"}, "method": {"name": "HSE06 supercell at one k-point, with the atoms held where r²SCAN left them after a search in PBEsol, and corrected for its size", "program": "VASP 6.6.1, with our DFT code for the band gap and the permittivities, and pydefect 0.10.1 for the correction", "known_error": "Twenty donors' levels were 0.13 eV from measured ones on average, but the eight deeper than 0.1 eV were 0.3 off and the worst 1.2."}, "notes": ["Charges from +1 to −3 were calculated, in a supercell of 64 atoms whose images lie 9.8 Å apart. There, at one mean-value k-point, away from Γ, VASP relaxed 18 defect structures with PBEsol, and then, with r²SCAN, the best at each charge that the defect held. A relaxation stops, often at its first step in the second functional, once it is predicted to gain under 4 meV more in the first or 8 meV in the second, and that gain is counted. One that runs out of steps may have up to 50 meV left. The size correction (after Kumagai and Oba) uses a static permittivity of 8.8 to 10.2 by axis.", "Where Zr has a partly filled d or f shell, its levels are less sure, since its structures and spins are r²SCAN's, and a hybrid too can misplace such a shell.", "Only the nearest neighbours are listed, so longer bonds may be left out.", "The remaining notes are on the crystal's structure and ground state.", "The gap in r²SCAN is typically 20 to 30% too narrow, by our tests."], "caution": "Some of these results are doubtful; see the notes after them.", "structure": {"cell": {"a": 10.182, "b": 6.377, "c": 7.505, "beta": 132.21}, "sites": [["Y", "2a", 0, 0, 0], ["Al", "2a", 0.0957, 0, 0.6747], ["Al", "2a", 0.5066, 0, 0.017], ["Al", "2a", 0.5782, 0, 0.6701], ["Al", "4b", 0.2526, 0.2555, 0.5069], ["Al", "4b", 0.3453, 0.2474, 0.1841], ["N", "2a", 0.219, 0, 0.0078], ["N", "2a", 0.285, 0, 0.6752], ["N", "2a", 0.7011, 0, 0.0124], ["N", "2a", 0.7467, 0, 0.6391], ["N", "4b", 0.0348, 0.2706, 0.1953], ["N", "4b", 0.4445, 0.2547, 0.5126]], "relaxed_in": "r²SCAN", "starting_structure": "an ordered model of a disordered alloy, made by putting other elements into a structure from the Materials Project or the Crystallography Open Database and relaxing it with the learned potential PET-OMat"}, "values": {"host_band_gap_eV": 4.53, "stable_charges": [1, 0], "further_charges_may_be_stable": true, "transition_levels": [{"charges": "+1/0", "above_valence_band_eV": null, "below_conduction_band_eV": null}]}, "ground_state": {"method": "r²SCAN", "program": "our DFT code", "energy_above_hull_meV_per_atom": 152, "magnetic_order": "none"}, "notes_on_the_results": {"notes": ["VASP then ran HSE06 on three of the defect's structures and on the perfect cell, with the atoms held. Those are the states that were stable in r²SCAN or might become so, and the hybrid hasn't tested any other charge. The valence-band top is the perfect cell's highest level, moved by r²SCAN's step from its k-point to the true top, and the gap of 4.5 eV is HSE06's by our DFT code.", "As the Fermi level rises through the gap, the defect's charge goes from +1 to 0. (+1/0) isn't settled: at a charge of 0, the study in r²SCAN, with self-interaction taken out, traps its electron, and the hybrid binds it less than that study does, and by under 0.6 eV if at all, on a structure from that study. It isn't known whether the defect can turn negative.", "Counting from the valence-band top, the study from r²SCAN's energies, in the same gap, has (+1/0) at 4.06 eV. That study's energy at a charge of 0 isn't plain r²SCAN's, whose self-interaction tends to spread a carrier. The trapped electron's energy is taken from its orbital, as calculated in the same structure without that carrier.", "At a charge of +1, it has 4 N at 2.02 to 2.07 Å, where Y had 4 N at 2.13 to 2.19 Å.", "With self-interaction taken out, the study in r²SCAN traps an electron 0.47 eV from the conduction-band bottom, at a charge of 0. Methods can differ by half an eV or more on such a carrier, even on one structure.", "These further numbers aren't settled. A state at a charge of 0 isn't counted, since a carrier is bound less than in r²SCAN with its self-interaction taken out. If it is counted, then by HSE06's own states, at +1 and 0, (+1/0) lies 0.15 eV below the conduction-band bottom.", "No starting structure put a second electron into the first one's distortion, so a state with two may lie lower than any here, which would deepen its level or add one.", "HSE06 often makes so wide a gap too narrow, by a few tenths of an eV or, in the widest, by over 2 eV, so levels may lie further from one edge or both than is given, and one just inside the true gap may be missed."]}, "run_times": {"this_property": ["Our DFT code, r²SCAN single point (16 atoms, 45 k-points): 6 s on 4 vCPUs (AMD EPYC).", "Our DFT code, HSE06 single point with band energies (16 atoms, 3×3×3 k-mesh, bands at 1 k-point): 25 s on 16 vCPUs (AMD EPYC).", "Our DFT code, r²SCAN single point with band energies (16 atoms, 108 k-points, bands at 4 k-points): 12 s on 4 vCPUs (AMD EPYC).", "Our DFT code, r²SCAN DFPT Γ-point phonons, permittivity and Born charges with their ground state (16 atoms, 45 k-points, 45-point k-mesh for the density and further k-points of its own for the field's response): 26 s on 16 vCPUs (AMD EPYC).", "pydefect, finite-size charge corrections, 28 runs: 2 to 3 s each on 4 vCPUs (AMD EPYC), summing to 62 s.", "Its runs, timed or not, include those on the perfect crystal, and the semilocal search for the defect's structures."]}}